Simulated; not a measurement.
{"formula": "Sr2HfGeO6", "space_group": "P4/mmm", "property": "relaxed structure and formation energy", "method": {"name": "r²SCAN", "program": "dft", "known_error": "On oxides and halides in our tests, it missed measured formation enthalpies by 0.07 eV per atom and volumes by 1% on average. Its competing phases and elements may have used any of our builds. Put on one zero, their energies agreed within 0.13 meV per atom in nine of ten, but about one magnetic run in fifty ended in another state."}, "notes": ["A learned potential took the relaxation's first steps, and DFT finished it. No distortion of lower symmetry was looked for, except any that an order of spins or orbitals brings, so the crystal may be unstable against one.", "The values with spin–orbit coupling rest on a further run, with no atom moved. All the others leave it out.", "The hull is built from a list of measured and predicted phases of these elements, in the same method. Most of those were relaxed by a learned potential and then loosely by DFT, which in a few left the potential's cell as it was.", "In our tests the cohesive energies of 22 transition metals missed by 0.4 eV per atom on average, and a compound carries its elements' errors in proportion.", "A label such as O1 counts that element's sites, in the structure's order.", "The formation energy is relative to fcc Sr (ferromagnetic in r²SCAN, unlike the real metal; the moments lower that metal by about 8 meV per Sr atom), hcp Hf, diamond Ge and O₂ molecules.", "Our list of phases has no other structure of this formula, so none was compared.", "The gap in r²SCAN is typically 20 to 30% too narrow, by our tests."], "values": {"formation_energy_eV_per_atom": -3.018, "energy_above_hull_meV_per_atom": 69, "cohesive_energy_eV_per_atom": 6.11, "band_gap_eV": 2.9, "gap_is_direct": false, "least_direct_gap_eV": 3.21, "density_g_per_cm3": 6.9, "volume_Å3_per_atom": 12.58, "magnetic_order": "none", "formation_energy_with_spin_orbit_eV_per_atom": -3.017, "band_gap_with_spin_orbit_eV": 2.89, "least_direct_gap_with_spin_orbit_eV": 3.09, "dimensions_of_bonding": 3, "is_polar": false, "nearest_neighbours_Å": {"Ge–O": 1.81, "Hf–O": 2.01, "Sr–O": 2.71}, "neighbours": {"Sr": "12 O (4 at 2.71, 4 at 2.84 and 4 at 2.89 Å) [SrO₁₂ cuboctahedron]", "Hf": "6 O (4 at 2.01 and 2 at 2.08 Å) [HfO₆ octahedron]", "Ge": "6 O (2 at 1.81 and 4 at 2.01 Å)", "O1": "2 Ge at 2.01 Å (180° apart) and 4 Sr at 2.71 Å", "O2": "2 Hf at 2.01 Å (180° apart) and 4 Sr at 2.89 Å", "O3": "1 Ge at 1.81 Å, 1 Hf at 2.08 Å (Ge–O–Hf 180°) and 4 Sr at 2.84 Å"}, "shortest_distances_of_other_pairs_Å": {"Sr–Ge": 3.37, "Sr–Hf": 3.52, "Sr–Sr": 3.63, "Hf–Ge": 3.89}, "lowest_mixture_of_other_formulas": [{"formula": "SrGeO3", "space_group": "P-1", "share_of_atoms": 0.5, "formation_energy_eV_per_atom": -2.521, "structure_is_from": "the Materials Project"}, {"formula": "SrHfO3", "space_group": "Pnma", "share_of_atoms": 0.5, "formation_energy_eV_per_atom": -3.652, "structure_is_from": "the Materials Project"}], "energy_above_that_mixture_meV_per_atom": 69}, "structure": {"cell": {"a": 4.02, "c": 7.783}, "sites": [["Sr", "2g", 0, 0, 0.2667], ["Hf", "1c", 0.5, 0.5, 0], ["Ge", "1d", 0.5, 0.5, 0.5], ["O", "2e", 0, 0.5, 0.5], ["O", "2f", 0, 0.5, 0], ["O", "2h", 0.5, 0.5, 0.267]], "relaxed_in": "r²SCAN", "before_relaxation": {"source": "a calculated one from the Alexandria database", "space_group": "P4/mmm", "cell": {"a": 4.056, "c": 7.849}, "sites": [["Sr", "2g", 0, 0, 0.2662], ["Hf", "1c", 0.5, 0.5, 0], ["Ge", "1d", 0.5, 0.5, 0.5], ["O", "2e", 0, 0.5, 0.5], ["O", "2f", 0, 0.5, 0], ["O", "2h", 0.5, 0.5, 0.2656]]}}, "notes_on_the_results": {"notes": ["Through its 12 O, Sr shares faces with 6 Sr, 4 Hf and 4 Ge, and corners with 12 Sr. Through its 6 O, Hf shares faces with 8 Sr, and corners with 4 Hf (Hf–O–Hf 180°) and 2 Ge. Through its 6 O, Ge shares faces with 8 Sr, and corners with 2 Hf and 4 Ge (Ge–O–Ge 180°).", "No moments survive from a start with parallel spins.", "The band gap is indirect, from M to Γ. The least direct gap lies at Γ."]}, "run_times": {"relaxation_and_ground_state": ["The learned potential PET-MAD, first guess at the structure, which DFT may not use (10 atoms): 15 s on 4 vCPUs (AMD EPYC).", "r²SCAN single point, 3 runs (10 atoms): from 5 s (75 k-points) to 9 s (64 k-points, spin-polarised) on 4 vCPUs (AMD EPYC), summing to 22 s.", "r²SCAN relaxation (10 atoms, 64 k-points, 4 steps): 9 s on 4 vCPUs (AMD EPYC).", "r²SCAN single point with band energies, 2 runs (10 atoms, 64 k-points): 6 s (bands at 13 k-points) and 11 s (bands at 64 k-points) on 4 vCPUs (AMD EPYC).", "r²SCAN+SOC single point with band energies (10 atoms, 75 k-points, bands at 12 k-points): 14 s on 4 vCPUs (AMD EPYC).", "Together these used 5.1 vCPU-minutes."]}}